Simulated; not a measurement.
{"formula": "Y3Ni6Ga2", "space_group": "Im-3m", "property": "plasma frequency and Fermi velocity", "method": {"name": "r²SCAN", "program": "The DFT code and BoltzTraP2 26.3.1", "known_error": "In our tests on 28 metals, its plasma frequencies missed the measured ones by 13% in the median and were mostly too high, most of all in the magnets Fe and FeSn, at 1.7 and 2.6 times the measured."}, "notes": ["BoltzTraP2 interpolated the bands from 413 irreducible k-points. The sums over the Fermi surface are at 300 K, without spin–orbit coupling. The plasma frequency is Drude's, unscreened. All electrons are taken to have one mean free path λ, which isn't calculated. Correlations that make electrons heavier are left out."], "values": {"plasma_frequency_eV": 2.15, "rms_fermi_velocity_1e5_m_per_s": 2.08, "resistivity_times_mean_free_path_1e-16_ohm_m2": 25.7}, "structure": {"cell": {"a": 8.85}, "sites": [["Y", "12e", 0.2929, 0, 0], ["Ni", "24h", 0, 0.3349, 0.3349], ["Ga", "8c", 0.25, 0.25, 0.25]], "relaxed_in": "r²SCAN", "starting_structure": "a calculated one from the Materials Project"}, "ground_state": {"method": "r²SCAN", "program": "dft", "energy_above_hull_meV_per_atom": 0, "magnetic_order": "none"}, "notes_on_the_results": {"notes": ["On their own k-mesh, these sums have 0.64 states per eV and atom at the Fermi level."]}, "run_times": {"this_property": ["r²SCAN single point with band energies (22 atoms, 5×5×5 k-mesh, bands at 16 k-points): 23 s on 4 vCPUs (AMD EPYC).", "r²SCAN single point with band energies, 8 runs (22 atoms, 5×5×5 k-mesh): from 12 s (bands at 35 k-points) to 58 s (bands at 320 k-points) on 16 vCPUs (AMD EPYC), summing to 5.1 min.", "BoltzTraP2, band interpolation and Boltzmann transport, 5 runs (22 atoms, 11 bands): from 4 s (16 irreducible k-points) to 9 s (413 irreducible k-points) on 4 vCPUs (Intel Xeon), summing to 27 s.", "Together these used 85 vCPU-minutes."]}}